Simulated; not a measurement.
{"step": "Mo(N(CH3)2)2* + H* → Mo(N(CH3)2)* + HN(CH3)2*", "face": "tetragonal MoSi₂(112)", "about": "Part of a network of reactions for the thermal atomic layer deposition of MoSi2 on itself. The slab was cut from the crystal at rev-vdW-DF2's lattice (a = 3.215, c = 7.867 Å), and is 8.3 Å thick, with its lowest 57% of atoms held and Si outermost. In rev-vdW-DF2 it had the lowest surface energy of 19 endings of 9 low-index faces that aren't polar, each in its smallest cell, at chemical potentials midway between those of the film's equilibria with its two neighbouring solids. In rev-vdW-DF2's tests of this slab with Cl, CO and an adatom, a finer k-mesh than the energies' moved an energy of adsorption by up to 0.02 eV (1.8%), a wider cell (where the site was the same) by 0.03 eV (2.3%), and more held layers by 0.09 eV (7.4%), where the percentages are of those energies' mean size. Its outer atoms shift off their symmetric places, in patterns that lie within 0.02 eV a cell of one another. The film is taken to be this form of the crystal, though it may grow in another, or be amorphous.", "method": "Plane-wave PAW DFT in our DFT code. rev-vdW-DF2 made the structures and vibrations, from starts that learned potentials proposed, and r²SCAN+rVV10, optB88-vdW and RPBE are single points on those structures. optB88-vdW is close kin to rev-vdW-DF2, so their agreement shows little, and RPBE has no dispersion, so it binds large fragments too weakly. A star marks what is adsorbed. Each fragment is alone in its cell on a clean face, where a film that grows is crowded and rough. Energies are electronic, with no zero-point energy unless they say so. The slab is Mo24Si60, with its lowest 48 atoms held, in a cell of 1.24 nm² by 25 Å, with a dipole correction. Its k-mesh is 2×2 shifted for structures and 3×3 for energies, which are extrapolated from a Gaussian smearing of 0.2 eV. Each energy had a search for lower electronic states. rev-vdW-DF2's also tested for a magnet, and the other methods have spin only where it found one. Wavenumbers are with the slab held still, so by the reduced mass the stretch of a bond to one of its atoms is too low, by up to about half where that atom is much the lighter. Reactants and products are each at their lowest found, and apart, from runs that aren't among those timed here. Atoms count as bonded within 1.22 times the sum of their covalent radii plus 0.1 Å, and hollows of different stacking aren't told apart.", "search": "The learned potential PET-MAD began 18 scans and 40 guesses with the bonds half made, and refined the lowest, which it also tried at 24 other places. Another learned potential climbed from 32 copies of the lowest tops. DFT tried 3 of the lowest paths, and a lower one may exist. Moves between sites and conformers are taken to be faster than the step. One calculator jumped between all these structures, which is the likely cause of any warning on its trajectory's energy.", "known_errors": ["Against 15 barriers of small molecules on Ru, Rh, Ir and NiAl, derived from measurements (three are those of functionals that match molecular beams, one of them RPBE), the mean absolute error was 0.41 eV (46% of the mean size) in rev-vdW-DF2, 0.50 (55%) in r²SCAN+rVV10, 0.35 (39%) in optB88-vdW and 0.16 (18%) in RPBE. On average rev-vdW-DF2 put the 7 from the gas 0.56 eV (77%) too low, the 5 splittings on the surface 0.29 eV (31%) too low and the 3 recombinations 0.28 eV (22%) too high. In rev-vdW-DF2, 29 differences between them of over 0.2 eV (0.87 on average) were 58% off, and 86% had the right sign. So rev-vdW-DF2 missed our pass mark (0.2 eV and 25%, with differences under 50% off and 85% right in sign). RPBE met it. Trends between faces are barely tested. No measured case had a halogen, a precursor or a large ligand, or was on Mo or a silicide.", "In all 26 whole reactions that were checked against tabulated enthalpies (of metal halides, carbonyls and RuO₄), all four methods put the way from the gaseous precursor to the film too far uphill, by a mean 1.6 to 1.9 eV a molecule (47% to 57% of the mean size). Their spread doesn't show this error, and how it's shared among the steps is unknown.", "A random 162 steps were searched again on PET-MAD alone, about three times as hard and from another seed. In rev-vdW-DF2 its top was over 0.1 eV lower (about 14% of a typical barrier) in 24, and that much higher in 11. Only 10 of the lower ones were converged saddles that lead to the products, and those were at most 0.5 eV lower.", "As a test of the program alone, VASP made r²SCAN+rVV10 single points on the same structures for 1099 steps of smaller fragments without spin. Its barriers differed from our DFT code's by a mean 0.004 eV (0.6% of their mean size), and by at most 0.03."], "outcome": "The top is a saddle that was converged on DFT's forces, with a negative curvature along its mode. DFT relaxations from its two sides gave the structures before and after it. Those could stop at 0.05 eV/Å, so either may be a shelf and no true minimum.", "top_above_the_reactants_eV": {"rev-vdW-DF2": 1.7, "r²SCAN+rVV10": 1.85, "optB88-vdW": 1.78, "RPBE": 1.83, "range": "0.15 eV, 8% of their mean size (0.15 eV without RPBE)"}, "reaction_energy_eV": {"rev-vdW-DF2": 0.64, "r²SCAN+rVV10": 0.68, "optB88-vdW": 0.71, "RPBE": 0.48, "range": "0.23 eV, 37% of their mean size (0.07 eV without RPBE)", "signs": "agree"}, "rates": {"about": "By transition-state theory, at kT/h over the highest in free energy of the top and the two sides, with no tunnelling, diffusion or count of equivalent paths. Where two fragments meet, a constant is per site, and is to be multiplied by both coverages. The adsorbate's atoms vibrate harmonically on a rigid slab, with imaginary modes and those under 50 cm⁻¹ raised to that, which understates the entropy of what is loosely bound.", "°C": [200, 300, 400], "forward": {"rev-vdW-DF2_zero_point_change_to_the_top_eV": -0.04, "rev-vdW-DF2_prefactor_over_the_top_at_300_°C_per_s": "8.0e+12", "log10_rate_constant_per_s": {"rev-vdW-DF2": [-4.9, -1.7, 0.5], "r²SCAN+rVV10": [-6.4, -3.0, -0.6], "optB88-vdW": [-5.7, -2.4, -0.1], "RPBE": [-6.2, -2.9, -0.5], "range": [1.5, 1.3, 1.1], "range_without_RPBE": [1.5, 1.3, 1.1]}}, "backward": {"rev-vdW-DF2_zero_point_change_to_the_top_eV": -0.19, "rev-vdW-DF2_prefactor_over_the_top_at_300_°C_per_s": "1.2e+12", "log10_rate_constant_per_s": {"rev-vdW-DF2": [2.7, 4.4, 5.6], "r²SCAN+rVV10": [1.6, 3.4, 4.7], "optB88-vdW": [2.6, 4.3, 5.5], "RPBE": [-0.4, 1.8, 3.4], "range": [3.1, 2.6, 2.2], "range_without_RPBE": [1.1, 1.0, 0.9]}}}, "in_rev-vdW-DF2": {"apart": {"Mo(N(CH3)2)2*": "Mo to 2 Mo and 5 Si; N to 1 Si (×2)", "H*": "H to 1 Si", "Mo(N(CH3)2)*": "Mo to 2 Mo and 5 Si; N to 1 Si", "HN(CH3)2*": "N to 1 Si"}, "along_the_path": {"before": {"eV_against_the_top_on_the_structures_mesh": -1.3, "parting_Mo1–N15_Å": 2.38, "forming_N15–H20_Å": 3.14, "bonded": "Mo to 2 Mo and 5 Si; N to 1 Si (×2); H to 1 Si"}, "top": {"eV_against_the_top_on_the_structures_mesh": 0.0, "parting_Mo1–N15_Å": 2.53, "forming_N15–H20_Å": 1.37, "bonded": "Mo to 2 Mo and 5 Si; N to 1 Si (×2)"}, "after": {"eV_against_the_top_on_the_structures_mesh": -0.56, "parting_Mo1–N15_Å": 3.41, "forming_N15–H20_Å": 1.03, "bonded": "Mo to 2 Mo and 5 Si; N to 1 Si (×2)"}}, "at_the_top": {"bonds_to_the_slab_Å": {"Mo1–Si(s)": [2.48, 2.5, 2.52, 2.53, 2.54], "Mo1–Mo(s)": [3.18, 3.25], "N6–Si(s)": [1.84], "N15–Si(s)": [1.91]}, "own_bonds_Å": {"Mo1–N6": 2.33, "C2–N6": 1.47, "N6–C7": 1.47, "Mo1–N15": 2.53, "C11–N15": 1.48, "N15–C16": 1.48, "Mo1–H20": 1.85}, "bader_charge_e": -0.84, "bader_charges_e": {"Mo1": 0.27, "C2": 0.3, "N6": -1.35, "C7": 0.32, "C11": 0.29, "N15": -1.17, "C16": 0.28}, "work_function_eV": {"clean": 4.58, "with_it": 3.41}, "d_band_centre_of_the_bonded_atoms_when_clean_eV": -0.28, "largest_move_of_a_slab_atom_Å": 0.25, "wavenumbers_cm-1": "1082i 86 97 105 120 130 141 183 205 215 222 231 244 262 269 274 280 294 407 421 499 519 784 867 914 999 1024 1074 1080 1122 1124 1130 1132 1198 1212 1378 1380 1404 1404 1415 1418 1425 1427 1434 1438 1443 1444 1582 2883 2886 2921 2928 2941 2944 2994 3003 3007 3010 3023 3037", "structure_Å": "Mo1 0.00 0.00 0.75; C2 1.96 -1.69 2.66; H3 2.70 -1.17 2.04; H4 2.39 -2.67 2.97; H5 1.76 -1.09 3.56; N6 0.72 -1.90 1.90; C7 -0.24 -2.66 2.70; H8 0.19 -3.64 2.99; H9 -0.50 -2.10 3.62; H10 -1.15 -2.86 2.12; C11 -2.96 -0.14 2.69; H12 -2.61 -0.27 3.72; H13 -2.98 -1.10 2.16; H14 -3.98 0.28 2.69; N15 -2.06 0.80 1.96; C16 -2.03 2.13 2.63; H17 -1.67 2.02 3.66; H18 -3.05 2.54 2.63; H19 -1.37 2.79 2.06; H20 -0.85 0.31 2.36; Si(s) 0.02 0.08 -1.79; Mo(s) -0.79 2.51 -1.15; Mo(s) 2.44 -0.71 -1.16; Si(s) 1.56 1.60 -0.34; Si(s) -1.57 -1.53 -0.49; Si(s) -2.27 0.88 0.07; Si(s) 0.86 -2.26 0.10"}}, "run_times": ["a search for a fragment's poses with the learned potential PET-MAD (103 atoms): 1,086 s on 16 vCPUs (AMD EPYC).", "a search for a step's saddles with the learned potential PET-MAD (104 atoms): 2,543 s on 16 vCPUs (AMD EPYC).", "rev-vdW-DF2 search for a saddle and its ends in our DFT code, with the learned potential PET-MAD choosing the steps, 2 runs (104 atoms): 662 to 1,265 s each on 16 vCPUs (AMD EPYC).", "rev-vdW-DF2 relaxation of a slab in our DFT code (84 atoms): 23 s on 16 vCPUs (AMD EPYC).", "rev-vdW-DF2 single point on a slab in our DFT code, with a search for lower electronic states, 3 runs (84 to 104 atoms): 16 to 291 s each on 16 vCPUs (AMD EPYC).", "r²SCAN+rVV10 single point on a slab in our DFT code, with a search for lower electronic states, 2 runs (84 to 104 atoms): 92 to 180 s each on 16 vCPUs (AMD EPYC).", "optB88-vdW single point on a slab in our DFT code, with a search for lower electronic states, 2 runs (84 to 104 atoms): 29 to 58 s each on 16 vCPUs (AMD EPYC).", "RPBE single point on a slab in our DFT code, with a search for lower electronic states, 2 runs (84 to 104 atoms): 41 to 62 s each on 16 vCPUs (AMD EPYC).", "searches for saddles and their ends with a learned potential, and not DFT (104 atoms): 26 s on one shared H100.", "rev-vdW-DF2 force constants of an adsorbate by finite differences in our DFT code, 4 runs (104 atoms): 609 to 728 s each on 16 vCPUs (AMD EPYC)."]}